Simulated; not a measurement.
{"formula": "PtSe2", "space_group": "P-3m1", "property": "the optical frequencies, with the atoms that move in each", "method": {"name": "lattice dynamics at Γ, starting from the crystal as relaxed in PBE", "program": "our DFT code", "run_in": "PBE", "as_run": ["Our DFT code calculated the vibrations at Γ by perturbation theory in PBE, for the relaxed crystal."], "in_general": "The harmonic frequencies at the zone centre of the primitive cell are calculated in the ground state's own method and magnetic order, for a metal or an insulator. They leave out the longitudinal shift, anharmonicity and the rest of the zone, so they can't show that a crystal is stable. Against 15 or more crystals' measurements, r²SCAN's and HSE06's highest frequency was typically 2 or 3% off, more if soft. Our DFT code gives the force constants, or VASP the forces on displaced atoms, from which our own scripts take them. The scripts impose the crystal's symmetry and the acoustic sum rule, and find the modes."}, "notes": ["Our DFT code calculated the vibrations at Γ by perturbation theory in PBE, for the relaxed crystal."], "caution": "Some of these results are doubtful; see the notes after them.", "values": {"lowest_optical_vibration_at_Γ_in_cm⁻¹": 170, "highest_vibration_at_Γ_without_the_longitudinal_shift_in_cm⁻¹": 222}, "structure": {"cell": {"a": 3.751, "c": 6.499}, "sites": [["Pt", "1a", 0, 0, 0], ["Se", "2d", "1/3", "2/3", 0.2011]], "relaxed_in": "PBE", "starting_structure": "a measured one from the Crystallography Open Database"}, "notes_on_the_results": {"notes": ["Optical vibrations at Γ in cm⁻¹, each with the element that has the largest share of its kinetic energy: 170 (×2, 100% Se), 196 (100% Se), 213 (×2, 55% Se), 222 (55% Se). In a polar crystal these are the transverse frequencies.", "Each element's frequency in cm⁻¹, if one of its atoms moved in every primitive cell, all in step, with the other atoms held, as a root mean square over sites and directions: Pt 144 and Se 170. That leaves out the forces between an atom and its own copies, the nearest 3.8 Å away, so an atom that moved alone could be far faster. The root mean square of all the frequencies at Γ, with the three acoustic ones as zero, is 162 cm⁻¹."], "on_the_method": {"caveats": ["Its layers, chains or molecules are all but unbound in this functional, so its volume probably depends on where the relaxation stopped."]}}, "run_times": {"this_calculation": ["Our DFT code, PBE DFPT Γ-point phonons with their ground state (3 atoms, 320 k-points): 11 s on 4 vCPUs (AMD EPYC)."]}}